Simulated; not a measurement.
{"formula": "Ca2AuSb", "space_group": "Fm-3m", "property": "band gap", "method": {"name": "HSE06, without phonons or spin–orbit coupling, but for the values that name the coupling", "program": "dft"}, "notes": ["The change that spin–orbit coupling makes to the gap is from HSE06 made self-consistent with it.", "The gap with the coupling is the one to compare with measurement.", "In our tests on 16 gaps under 4 eV, HSE06 with the coupling was 0.2 eV narrower than measured on average, and it can be 1 eV narrower in an ionic crystal.", "The remaining notes are on the crystal's structure and ground state.", "The ground state's two gaps alone don't show whether spin–orbit coupling has inverted the bands."], "caution": "Some of these results are doubtful; see the notes after them.", "values": {"band_gap_eV": 0.36, "gap_type": "direct", "valence_top_at": "L", "conduction_bottom_at": "L", "least_direct_gap_eV": 0.36, "band_gap_with_spin_orbit_eV": 0.08, "least_direct_gap_with_spin_orbit_eV": 0.08}, "structure": {"cell": {"a": 7.446}, "sites": [["Ca", "8c", 0.25, 0.25, 0.25], ["Au", "4a", 0, 0, 0], ["Sb", "4b", 0.5, 0.5, 0.5]], "relaxed_in": "r²SCAN+rVV10", "starting_structure": "a calculated one from the Open Quantum Materials Database"}, "ground_state": {"method": "r²SCAN+rVV10", "program": "dft", "energy_above_hull_meV_per_atom": 43, "band_gap_eV": 0.48, "band_gap_with_spin_orbit_eV": 0.1, "magnetic_order": "none"}, "notes_on_the_results": {"notes": ["In so narrow a gap the coupling may have inverted the bands, which this calculation doesn't check.", "The remaining notes are on the crystal's structure and ground state.", "Another structure of this formula, one from our own calculations in space group P2_1/m, lies 42 meV per atom below the crystal."], "on_the_method": {"known_error": "In our tests on 27 semiconductors to which it gave under 1 eV, HSE06 missed the measured gap by 0.2 eV on average."}}, "run_times": {"this_property": ["HSE06 single point with band energies (4 atoms, 5×5×5 k-mesh, bands at 2 k-points): 15 s on 16 vCPUs (AMD EPYC).", "HSE06+SOC single point with band energies, 5 runs (4 atoms, 5×5×5 k-mesh): from 54 s (bands at 7 k-points) to 70 s (bands at 1 k-point) on 16 vCPUs (AMD EPYC), summing to 5.1 min.", "Together these used 86 vCPU-minutes."]}}